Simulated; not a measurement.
{"material": "amorphous Zn₀.₈Ta₀.₂O₁.₃ on InSb", "family": "amorphous insulators on silicon, germanium and other cubic channels", "design": {"channel": "InSb", "host": "Zn", "guest": "Ta", "share": 0.2, "nitrogen": 0}, "what": "one periodic stack of amorphous Zn₀.₈Ta₀.₂O₁.₃ and InSb(001), with two interfaces", "formula": "In48Ta18Zn72O129Sb40", "method": "A stack is periodic, with two abrupt interfaces on InSb(001), and has no native oxide, interlayer, hydrogen or fixed charge. Both of the channel's faces end in In. The insulator has just enough extra anions to take the electrons of the faces' cut bonds. The insulator was melted and quenched between the faces by the learned potential PET-MAD, with every mass set to 25 u, under restraints that keep the channel whole, its back bonds free of anions, the anions apart and the film unpolarised. Then r²SCAN relaxed it for up to about eight steps at one k-point, with the channel's inner planes held, and lined up the two sides by the potentials at their atoms. The insulator's edges are medians over 6 cells of the glass alone, which PET-MAD quenched and r²SCAN relaxed. They are from PBE0 with 1/ε∞ of exact exchange, in one snapshot of PET-MAD's zero-point and 300 K vibrations. The channel's edges are HSE06's at r²SCAN's lattice, with the valence edge raised as spin–orbit coupling raises r²SCAN's. The code is our DFT code, but for the channel's lattice and spin–orbit shift and the glass's ε∞, which are VASP's.", "check_against_measurements": {"summary": "This method failed its check, against internal photoemission from one group on 12 channels and photoemission from seven groups on silicon. Between channels, a change in the insulator's conduction edge over the channel's valence edge was 0.68 eV off (root mean square), where 0.5 was allowed and predicting no change gives 0.70. A change of insulator was 0.69 eV off for electrons, against 0.64, and 0.87 for holes, against 0.92. Without silica, both were about twice as far off as predicting no change. Against internal photoemission, the conduction edges of insulators other than silica lay 0.5 eV too low on silicon, on average, and 0.5 eV too high on germanium. Barriers for holes were 0.7 eV too high on average, and Al₂O₃'s and HfO₂'s on silicon 0.9 to 2.3 eV too high. Nine of the alloy channels weren't compared, SiGe among them. The channel's gap, which the barrier for electrons subtracts, is unchecked, as are the density, the permittivity and the bonds.", "properties": {}}, "caveats": ["The potential feels no long-range field, and it sets where the ions near the interface end up, and so the interface's dipole. Melting eight pairs again in r²SCAN moved their mean barriers by up to 0.7 eV, and the standard errors leave that out.", "A stack has a gap if r²SCAN gives it over 0.3 eV at its one k-point. The others are averaged in, and the mean is unsound if they are the majority.", "By our own rule, a cell is partly crystallised if its cations' strongest Bragg peak is over half a perfect crystal's. Glassy ones have 0.15 to 0.4 of it, and some lie between.", "The hybrid's gaps of these glasses can miss those of real films by about 2 eV either way. Silica's is 9.9 eV against a measured 8.9 (Afanas'ev and Stesmans, 2000)."], "caution": "Some of these results are doubtful; see the notes after them.", "this_stack": {"electron_barrier_ev": 1.357, "hole_barrier_ev": 2.892, "r2scan_gap_at_one_k_point_ev": 0.819}, "mean_of_all_stacks": {"electron_barrier_ev": 1.442, "hole_barrier_ev": 2.807, "percent_with_a_gap": 100.0}, "partly_crystallised": false, "strongest_bragg_peak_of_the_cations": 0.196, "mean_atom_of_the_channel_faces": {"bonds_to_insulator_anions": 2.438, "bonds_to_insulator_cations": 0.312, "bonds_along_the_face": 0.0, "share_with_under_four_bonds": 0.0}, "largest_force_left_ev_angstrom": 0.256, "quench_ps": 15.3, "structure_from_learned_potential": {"lattice_angstrom": [[13.113, 0.0, 0.0], [0.0, 13.113, 0.0], [0.0, 0.0, 34.971]], "sites_fractional": [["In", 0.9876, 0.0447, 0.4699], ["In", 0.2421, 0.2588, 0.4507], ["In", 0.0183, 0.5013, 0.482], ["In", 0.2005, 0.7428, 0.4738], ["In", 0.5132, 0.0328, 0.4614], ["In", 0.7801, 0.3204, 0.4829], ["In", 0.494, 0.543, 0.476], ["In", 0.7276, 0.7126, 0.4634], ["Sb", 0.1186, 0.4016, 0.4152], ["Sb", 0.3741, 0.1265, 0.4132], ["Sb", 0.1079, 0.8904, 0.4252], ["Sb", 0.3622, 0.6441, 0.4228], ["Sb", 0.6253, 0.3983, 0.4273], ["Sb", 0.8521, 0.1539, 0.4248], ["Sb", 0.6319, 0.8806, 0.4228], ["Sb", 0.8837, 0.6106, 0.4246], ["In", 0.9996, 0.2536, 0.3765], ["In", 0.2417, 0.9904, 0.3738], ["In", 0.9976, 0.7507, 0.377], ["In", 0.2611, 0.5116, 0.3733], ["In", 0.5152, 0.2629, 0.3759], ["In", 0.7544, 0.0067, 0.3758], ["In", 0.4999, 0.7539, 0.3766], ["In", 0.753, 0.4999, 0.3746], ["Sb", 0.125, 0.125, 0.3281], ["Sb", 0.375, 0.375, 0.3281], ["Sb", 0.125, 0.625, 0.3281], ["Sb", 0.375, 0.875, 0.3281], ["Sb", 0.625, 0.125, 0.3281], ["Sb", 0.875, 0.375, 0.3281], ["Sb", 0.625, 0.625, 0.3281], ["Sb", 0.875, 0.875, 0.3281], ["In", 0.0, 0.0, 0.2812], ["In", 0.25, 0.25, 0.2812], ["In", 0.0, 0.5, 0.2812], ["In", 0.25, 0.75, 0.2812], ["In", 0.5, 0.0, 0.2812], ["In", 0.75, 0.25, 0.2812], ["In", 0.5, 0.5, 0.2812], ["In", 0.75, 0.75, 0.2812], ["Sb", 0.125, 0.375, 0.2344], ["Sb", 0.375, 0.125, 0.2344], ["Sb", 0.125, 0.875, 0.2344], ["Sb", 0.375, 0.625, 0.2344], ["Sb", 0.625, 0.375, 0.2344], ["Sb", 0.875, 0.125, 0.2344], ["Sb", 0.625, 0.875, 0.2344], ["Sb", 0.875, 0.625, 0.2344], ["In", 0.0, 0.25, 0.1875], ["In", 0.25, 0.0, 0.1875], ["In", 0.0, 0.75, 0.1875], ["In", 0.25, 0.5, 0.1875], ["In", 0.5, 0.25, 0.1875], ["In", 0.75, 0.0, 0.1875], ["In", 0.5, 0.75, 0.1875], ["In", 0.75, 0.5, 0.1875], ["Sb", 0.125, 0.125, 0.1406], ["Sb", 0.375, 0.375, 0.1406], ["Sb", 0.125, 0.625, 0.1406], ["Sb", 0.375, 0.875, 0.1406], ["Sb", 0.625, 0.125, 0.1406], ["Sb", 0.875, 0.375, 0.1406], ["Sb", 0.625, 0.625, 0.1406], ["Sb", 0.875, 0.875, 0.1406], ["In", 0.9905, 0.0095, 0.0951], ["In", 0.2478, 0.2524, 0.0928], ["In", 0.0022, 0.5007, 0.0923], ["In", 0.2565, 0.7441, 0.0939], ["In", 0.5008, 0.9945, 0.0927], ["In", 0.7415, 0.2583, 0.0942], ["In", 0.4933, 0.5041, 0.0914], ["In", 0.7532, 0.7485, 0.0946], ["Sb", 0.1355, 0.3871, 0.0437], ["Sb", 0.3574, 0.1102, 0.0476], ["Sb", 0.1098, 0.868, 0.0561], ["Sb", 0.3887, 0.6422, 0.0433], ["Sb", 0.6163, 0.3731, 0.0431], ["Sb", 0.8752, 0.1465, 0.048], ["Sb", 0.6359, 0.875, 0.0484], ["Sb", 0.8642, 0.6166, 0.0462], ["In", 0.9697, 0.3016, 0.0041], ["In", 0.1954, 0.0064, 0.0065], ["In", 0.9775, 0.7639, 0.0071], ["In", 0.2706, 0.5122, 0.997], ["In", 0.4995, 0.2213, 0.0047], ["In", 0.7294, 0.0385, 0.0069], ["In", 0.5415, 0.7452, 0.9902], ["In", 0.742, 0.4988, 0.9939], ["Ta", 0.4381, 0.7179, 0.8861], ["O", 0.8841, 0.6069, 0.8432], ["O", 0.9248, 0.2287, 0.6745], ["O", 0.9406, 0.3506, 0.4956], ["O", 0.2917, 0.3432, 0.5938], ["O", 0.6898, 0.2443, 0.9276], ["Zn", 0.446, 0.6834, 0.6156], ["O", 0.8248, 0.6966, 0.6109], ["O", 0.8795, 0.4154, 0.9821], ["O", 0.4052, 0.5897, 0.7327], ["Zn", 0.4225, 0.8687, 0.5339], ["O", 0.2965, 0.0977, 0.8823], ["Zn", 0.2157, 0.764, 0.7551], ["O", 0.5901, 0.0949, 0.9819], ["Ta", 0.0901, 0.1413, 0.94], ["O", 0.9623, 0.1437, 0.5235], ["Zn", 0.6619, 0.3785, 0.9163], ["O", 0.5998, 0.0904, 0.6891], ["Zn", 0.3335, 0.8752, 0.6412], ["O", 0.7332, 0.9343, 0.7372], ["Zn", 0.1521, 0.4513, 0.7765], ["Zn", 0.8395, 0.6528, 0.5524], ["O", 0.4541, 0.2112, 0.6475], ["O", 0.5296, 0.438, 0.9081], ["O", 0.135, 0.5345, 0.5907], ["O", 0.668, 0.8389, 0.5718], ["Ta", 0.101, 0.6479, 0.924], ["O", 0.9631, 0.836, 0.6668], ["O", 0.3954, 0.4471, 0.9704], ["O", 0.0609, 0.0195, 0.9048], ["O", 0.5005, 0.9822, 0.5182], ["Ta", 0.9613, 0.1363, 0.715], ["O", 0.9804, 0.255, 0.8183], ["Zn", 0.0853, 0.7795, 0.8488], ["Zn", 0.2471, 0.5875, 0.8395], ["O", 0.9322, 0.9163, 0.7437], ["O", 0.3122, 0.3315, 0.886], ["Zn", 0.3834, 0.0946, 0.7873], ["Zn", 0.6031, 0.4387, 0.646], ["O", 0.0393, 0.0741, 0.7696], ["O", 0.4981, 0.9272, 0.7543], ["Zn", 0.594, 0.8239, 0.6703], ["Zn", 0.3665, 0.542, 0.6852], ["Ta", 0.8524, 0.8816, 0.6971], ["Ta", 0.2608, 0.2233, 0.8593], ["Zn", 0.1537, 0.0491, 0.6505], ["Zn", 0.5094, 0.2642, 0.5992], ["Zn", 0.7425, 0.6553, 0.692], ["O", 0.125, 0.22, 0.8876], ["O", 0.6876, 0.9955, 0.8124], ["Zn", 0.3397, 0.879, 0.9448], ["Zn", 0.4855, 0.293, 0.499], ["Zn", 0.138, 0.0951, 0.5782], ["O", 0.9415, 0.5949, 0.7597], ["O", 0.2108, 0.7101, 0.5723], ["Zn", 0.2212, 0.8518, 0.5567], ["O", 0.7254, 0.2141, 0.825], ["O", 0.1324, 0.6107, 0.4977], ["O", 0.6937, 0.5861, 0.563], ["O", 0.7729, 0.7326, 0.9129], ["O", 0.8197, 0.9186, 0.8858], ["O", 0.4319, 0.0051, 0.9274], ["O", 0.1728, 0.1982, 0.5437], ["O", 0.8804, 0.0308, 0.6825], ["O", 0.7572, 0.765, 0.8072], ["O", 0.2707, 0.2995, 0.6855], ["Ta", 0.7773, 0.8718, 0.9356], ["O", 0.3303, 0.8015, 0.8978], ["Zn", 0.8474, 0.487, 0.6489], ["O", 0.0296, 0.2512, 0.7374], ["Zn", 0.7579, 0.8951, 0.5302], ["Zn", 0.1641, 0.0288, 0.8628], ["Zn", 0.6764, 0.621, 0.9178], ["O", 0.9429, 0.5483, 0.5367], ["O", 0.3804, 0.6033, 0.8635], ["O", 0.9395, 0.5804, 0.6744], ["Zn", 0.541, 0.871, 0.5977], ["O", 0.3115, 0.7948, 0.5122], ["O", 0.3365, 0.9162, 0.5835], ["Ta", 0.6254, 0.1195, 0.8254], ["Zn", 0.6868, 0.6347, 0.6147], ["O", 0.1021, 0.8407, 0.5147], ["O", 0.5009, 0.8131, 0.85], ["Zn", 0.2848, 0.2539, 0.7393], ["Zn", 0.8964, 0.6878, 0.8901], ["Zn", 0.3454, 0.6663, 0.5441], ["Ta", 0.218, 0.6307, 0.6207], ["Zn", 0.4328, 0.0114, 0.8736], ["Zn", 0.8993, 0.4169, 0.5554], ["O", 0.5532, 0.4178, 0.5072], ["O", 0.6902, 0.3182, 0.6474], ["O", 0.4133, 0.9806, 0.8217], ["O", 0.9059, 0.9721, 0.8168], ["O", 0.7477, 0.4919, 0.9296], ["O", 0.0911, 0.747, 0.9638], ["Zn", 0.6985, 0.7959, 0.7559], ["Zn", 0.3449, 0.1204, 0.9386], ["O", 0.4352, 0.8632, 0.9854], ["Zn", 0.2596, 0.4589, 0.508], ["O", 0.113, 0.9215, 0.8331], ["O", 0.0165, 0.3115, 0.5701], ["O", 0.9762, 0.5813, 0.9222], ["O", 0.1001, 0.4774, 0.7233], ["O", 0.3652, 0.5487, 0.5131], ["Zn", 0.7944, 0.1492, 0.9216], ["O", 0.6325, 0.204, 0.5751], ["Zn", 0.2972, 0.2382, 0.6362], ["O", 0.0577, 0.0708, 0.985], ["Zn", 0.5304, 0.9637, 0.9671], ["O", 0.1168, 0.7075, 0.7216], ["Zn", 0.6372, 0.4523, 0.5502], ["O", 0.1561, 0.6582, 0.8719], ["O", 0.9834, 0.7461, 0.5691], ["O", 0.9134, 0.9444, 0.5132], ["O", 0.0002, 0.2496, 0.9488], ["Zn", 0.7811, 0.842, 0.6079], ["O", 0.4766, 0.7512, 0.563], ["Zn", 0.6507, 0.2071, 0.6719], ["Zn", 0.8381, 0.2582, 0.793], ["O", 0.3376, 0.3157, 0.4965], ["Zn", 0.371, 0.0572, 0.5847], ["O", 0.4814, 0.9102, 0.652], ["Ta", 0.0833, 0.2092, 0.7869], ["Zn", 0.501, 0.5353, 0.9529], ["Zn", 0.2075, 0.0101, 0.7243], ["O", 0.5763, 0.7136, 0.6337], ["Zn", 0.5725, 0.1575, 0.9263], ["O", 0.4507, 0.227, 0.9467], ["Zn", 0.4039, 0.3595, 0.9263], ["O", 0.3558, 0.5792, 0.5959], ["O", 0.0856, 0.0751, 0.698], ["Zn", 0.1682, 0.4042, 0.6801], ["O", 0.103, 0.9525, 0.5776], ["Zn", 0.0872, 0.8835, 0.9312], ["O", 0.3344, 0.7877, 0.7831], ["O", 0.2107, 0.9406, 0.9527], ["O", 0.4867, 0.4389, 0.8102], ["Zn", 0.8118, 0.0186, 0.7737], ["O", 0.2557, 0.1072, 0.6168], ["O", 0.5957, 0.6603, 0.4905], ["Zn", 0.3897, 0.4872, 0.7726], ["O", 0.1698, 0.1377, 0.8225], ["O", 0.6402, 0.8587, 0.9521], ["O", 0.5549, 0.743, 0.7847], ["O", 0.0852, 0.3411, 0.6404], ["Zn", 0.1472, 0.3907, 0.5892], ["Zn", 0.502, 0.0608, 0.6488], ["O", 0.8542, 0.1747, 0.5996], ["O", 0.8256, 0.7473, 0.72], ["Zn", 0.983, 0.2592, 0.8766], ["O", 0.5459, 0.4082, 0.5931], ["Ta", 0.9246, 0.4691, 0.8326], ["O", 0.1498, 0.8986, 0.7539], ["O", 0.2973, 0.1081, 0.7445], ["O", 0.0167, 0.781, 0.8976], ["O", 0.4081, 0.3423, 0.7441], ["Ta", 0.031, 0.9226, 0.7852], ["Zn", 0.5038, 0.4987, 0.858], ["O", 0.776, 0.0212, 0.9495], ["O", 0.5315, 0.0256, 0.5925], ["Zn", 0.8884, 0.6946, 0.7953], ["O", 0.5328, 0.1593, 0.7874], ["O", 0.8394, 0.4038, 0.7992], ["Zn", 0.4264, 0.3223, 0.6892], ["O", 0.2208, 0.1708, 0.9573], ["O", 0.8488, 0.1496, 0.7529], ["O", 0.7867, 0.7571, 0.5163], ["O", 0.8759, 0.3824, 0.6147], ["Zn", 0.4679, 0.3015, 0.7937], ["Ta", 0.0228, 0.5958, 0.718], ["Zn", 0.9322, 0.015, 0.8707], ["Zn", 0.5135, 0.6718, 0.7371], ["O", 0.5875, 0.63, 0.872], ["O", 0.2381, 0.528, 0.6611], ["O", 0.895, 0.1475, 0.8855], ["O", 0.7156, 0.0386, 0.5363], ["O", 0.4307, 0.1767, 0.5598], ["O", 0.3592, 0.2206, 0.8196], ["Ta", 0.4535, 0.8529, 0.7963], ["O", 0.0394, 0.1274, 0.62], ["O", 0.0071, 0.7812, 0.8006], ["Zn", 0.9094, 0.0431, 0.6285], ["Ta", 0.583, 0.0943, 0.546], ["O", 0.0566, 0.4704, 0.8172], ["Zn", 0.6354, 0.7063, 0.8307], ["O", 0.7141, 0.5406, 0.6604], ["Ta", 0.9713, 0.2639, 0.6241], ["O", 0.3202, 0.7272, 0.6439], ["O", 0.2157, 0.9234, 0.6726], ["O", 0.4735, 0.6807, 0.9363], ["O", 0.7405, 0.8703, 0.661], ["O", 0.562, 0.1662, 0.4967], ["O", 0.6238, 0.6064, 0.9741], ["Ta", 0.0022, 0.8789, 0.5497], ["O", 0.1042, 0.7013, 0.6425], ["O", 0.1343, 0.3898, 0.5127], ["Zn", 0.8534, 0.0841, 0.5537], ["Zn", 0.9613, 0.7112, 0.6293], ["Zn", 0.6024, 0.9968, 0.7285], ["Zn", 0.7829, 0.8903, 0.8343], ["O", 0.1025, 0.1887, 0.4714], ["O", 0.6239, 0.7315, 0.7128], ["Zn", 0.3085, 0.2566, 0.5473], ["Zn", 0.4025, 0.4445, 0.604], ["O", 0.1897, 0.3077, 0.7796], ["O", 0.8847, 0.9445, 0.588], ["O", 0.5601, 0.1071, 0.8732], ["Zn", 0.1135, 0.818, 0.6778], ["O", 0.4594, 0.4472, 0.6612], ["O", 0.8766, 0.8438, 0.9719], ["Zn", 0.7473, 0.2839, 0.5953], ["Zn", 0.8957, 0.4518, 0.9296], ["O", 0.9235, 0.3956, 0.8796], ["O", 0.7633, 0.3592, 0.5429], ["Zn", 0.6166, 0.7092, 0.5429], ["Ta", 0.0545, 0.2579, 0.5164], ["O", 0.2596, 0.5402, 0.7906], ["Zn", 0.0804, 0.6302, 0.5504], ["O", 0.1896, 0.5615, 0.9484]]}, "structure_after_r2scan": {"lattice_angstrom": [[13.113, 0.0, 0.0], [0.0, 13.113, 0.0], [0.0, 0.0, 34.971]], "sites_fractional": [["In", 0.994, 0.0142, 0.4765], ["In", 0.2511, 0.247, 0.4504], ["In", 0.0204, 0.4946, 0.4814], ["In", 0.2265, 0.7142, 0.4681], ["In", 0.5159, 0.0206, 0.4634], ["In", 0.7886, 0.3031, 0.4823], ["In", 0.5022, 0.5268, 0.476], ["In", 0.7274, 0.7055, 0.4641], ["Sb", 0.1262, 0.3948, 0.4175], ["Sb", 0.3802, 0.1148, 0.4133], ["Sb", 0.1155, 0.8738, 0.4291], ["Sb", 0.3785, 0.6282, 0.4197], ["Sb", 0.6331, 0.3884, 0.4282], ["Sb", 0.8659, 0.1372, 0.4286], ["Sb", 0.6369, 0.8758, 0.4238], ["Sb", 0.884, 0.6058, 0.4252], ["In", 0.9992, 0.2508, 0.3777], ["In", 0.2369, 0.9851, 0.3748], ["In", 0.9966, 0.749, 0.3779], ["In", 0.2584, 0.5087, 0.3721], ["In", 0.5145, 0.2602, 0.3762], ["In", 0.756, 0.0067, 0.3762], ["In", 0.5037, 0.7571, 0.3755], ["In", 0.7521, 0.498, 0.3748], ["Sb", 0.125, 0.125, 0.3281], ["Sb", 0.375, 0.375, 0.3281], ["Sb", 0.125, 0.625, 0.3281], ["Sb", 0.375, 0.875, 0.3281], ["Sb", 0.625, 0.125, 0.3281], ["Sb", 0.875, 0.375, 0.3281], ["Sb", 0.625, 0.625, 0.3281], ["Sb", 0.875, 0.875, 0.3281], ["In", 0.0, 0.0, 0.2812], ["In", 0.25, 0.25, 0.2812], ["In", 0.0, 0.5, 0.2812], ["In", 0.25, 0.75, 0.2812], ["In", 0.5, 0.0, 0.2812], ["In", 0.75, 0.25, 0.2812], ["In", 0.5, 0.5, 0.2812], ["In", 0.75, 0.75, 0.2812], ["Sb", 0.125, 0.375, 0.2344], ["Sb", 0.375, 0.125, 0.2344], ["Sb", 0.125, 0.875, 0.2344], ["Sb", 0.375, 0.625, 0.2344], ["Sb", 0.625, 0.375, 0.2344], ["Sb", 0.875, 0.125, 0.2344], ["Sb", 0.625, 0.875, 0.2344], ["Sb", 0.875, 0.625, 0.2344], ["In", 0.0, 0.25, 0.1875], ["In", 0.25, 0.0, 0.1875], ["In", 0.0, 0.75, 0.1875], ["In", 0.25, 0.5, 0.1875], ["In", 0.5, 0.25, 0.1875], ["In", 0.75, 0.0, 0.1875], ["In", 0.5, 0.75, 0.1875], ["In", 0.75, 0.5, 0.1875], ["Sb", 0.125, 0.125, 0.1406], ["Sb", 0.375, 0.375, 0.1406], ["Sb", 0.125, 0.625, 0.1406], ["Sb", 0.375, 0.875, 0.1406], ["Sb", 0.625, 0.125, 0.1406], ["Sb", 0.875, 0.375, 0.1406], ["Sb", 0.625, 0.625, 0.1406], ["Sb", 0.875, 0.875, 0.1406], ["In", 0.9936, 0.0061, 0.0945], ["In", 0.2529, 0.2465, 0.0927], ["In", 0.0054, 0.4972, 0.0927], ["In", 0.2569, 0.7446, 0.0926], ["In", 0.5002, 0.994, 0.0923], ["In", 0.7463, 0.2535, 0.0929], ["In", 0.4968, 0.4991, 0.0906], ["In", 0.7572, 0.7443, 0.0946], ["Sb", 0.1403, 0.3824, 0.0444], ["Sb", 0.3533, 0.1006, 0.0451], ["Sb", 0.1137, 0.8701, 0.0522], ["Sb", 0.3898, 0.6356, 0.0421], ["Sb", 0.6165, 0.3634, 0.0409], ["Sb", 0.879, 0.1402, 0.0454], ["Sb", 0.6331, 0.8668, 0.0484], ["Sb", 0.866, 0.6084, 0.0457], ["In", 0.9816, 0.2944, 0.0023], ["In", 0.1922, 0.0021, 0.9967], ["In", 0.9832, 0.7526, 0.0067], ["In", 0.2772, 0.4972, 0.9961], ["In", 0.4978, 0.2087, 0.0028], ["In", 0.7291, 0.0269, 0.0071], ["In", 0.547, 0.7312, 0.9893], ["In", 0.7494, 0.4844, 0.9931], ["Ta", 0.4439, 0.6935, 0.8859], ["O", 0.8784, 0.5926, 0.8385], ["O", 0.9412, 0.2152, 0.6772], ["O", 0.9489, 0.3398, 0.495], ["O", 0.2972, 0.3244, 0.5941], ["O", 0.7023, 0.2247, 0.924], ["Zn", 0.4588, 0.653, 0.6131], ["O", 0.8414, 0.6738, 0.6117], ["O", 0.8827, 0.3987, 0.9793], ["O", 0.4053, 0.5643, 0.7336], ["Zn", 0.4297, 0.8483, 0.5343], ["O", 0.307, 0.0911, 0.8778], ["Zn", 0.2291, 0.7305, 0.7551], ["O", 0.5914, 0.0827, 0.9803], ["Ta", 0.0804, 0.1271, 0.9329], ["O", 0.9679, 0.1309, 0.5236], ["Zn", 0.6707, 0.3603, 0.9155], ["O", 0.5983, 0.0726, 0.6918], ["Zn", 0.3411, 0.8401, 0.6411], ["O", 0.7404, 0.9279, 0.7386], ["Zn", 0.1609, 0.4121, 0.7818], ["Zn", 0.8483, 0.6382, 0.553], ["O", 0.4652, 0.2039, 0.6501], ["O", 0.5382, 0.4188, 0.9069], ["O", 0.1382, 0.5208, 0.5897], ["O", 0.6792, 0.8209, 0.5764], ["Ta", 0.102, 0.6231, 0.9228], ["O", 0.9672, 0.804, 0.6756], ["O", 0.3989, 0.4314, 0.9676], ["O", 0.0823, 0.9941, 0.8978], ["O", 0.5039, 0.9662, 0.5201], ["Ta", 0.9805, 0.1174, 0.7133], ["O", 0.9838, 0.1994, 0.8196], ["Zn", 0.0994, 0.7448, 0.8462], ["Zn", 0.2561, 0.5501, 0.8422], ["O", 0.9338, 0.8878, 0.749], ["O", 0.3248, 0.3213, 0.8793], ["Zn", 0.3531, 0.0617, 0.7917], ["Zn", 0.6059, 0.4304, 0.6477], ["O", 0.0563, 0.0366, 0.7665], ["O", 0.5355, 0.897, 0.7614], ["Zn", 0.5954, 0.7927, 0.6727], ["Zn", 0.3671, 0.5533, 0.6824], ["Ta", 0.855, 0.8612, 0.7028], ["Ta", 0.2677, 0.2185, 0.8515], ["Zn", 0.1569, 0.997, 0.6452], ["Zn", 0.5132, 0.2504, 0.6001], ["Zn", 0.7407, 0.6363, 0.6998], ["O", 0.1356, 0.2047, 0.8803], ["O", 0.7186, 0.9864, 0.8153], ["Zn", 0.3472, 0.8582, 0.9414], ["Zn", 0.4924, 0.2776, 0.5015], ["Zn", 0.1417, 0.0809, 0.5804], ["O", 0.9487, 0.5604, 0.7632], ["O", 0.2201, 0.6992, 0.5738], ["Zn", 0.2279, 0.8387, 0.5538], ["O", 0.7475, 0.2022, 0.8294], ["O", 0.1309, 0.6083, 0.4965], ["O", 0.7038, 0.5671, 0.5649], ["O", 0.7766, 0.7221, 0.9074], ["O", 0.8305, 0.9132, 0.8869], ["O", 0.4345, 0.9878, 0.9247], ["O", 0.1751, 0.1802, 0.5449], ["O", 0.8939, 0.0064, 0.6858], ["O", 0.7577, 0.758, 0.8069], ["O", 0.2776, 0.2808, 0.6842], ["Ta", 0.7809, 0.8571, 0.9346], ["O", 0.332, 0.773, 0.8955], ["Zn", 0.8521, 0.4656, 0.6535], ["O", 0.0699, 0.2177, 0.7405], ["Zn", 0.7669, 0.8799, 0.5353], ["Zn", 0.1936, 0.9937, 0.8612], ["Zn", 0.6844, 0.6075, 0.9177], ["O", 0.9489, 0.5343, 0.5369], ["O", 0.3912, 0.577, 0.8624], ["O", 0.956, 0.5508, 0.6774], ["Zn", 0.5481, 0.8479, 0.5986], ["O", 0.3166, 0.7773, 0.5115], ["O", 0.3426, 0.8926, 0.5842], ["Ta", 0.6491, 0.106, 0.8262], ["Zn", 0.7025, 0.6134, 0.6172], ["O", 0.112, 0.8898, 0.5243], ["O", 0.5077, 0.7967, 0.8527], ["Zn", 0.306, 0.2144, 0.732], ["Zn", 0.9005, 0.6702, 0.8861], ["Zn", 0.3496, 0.6483, 0.5436], ["Ta", 0.2202, 0.6126, 0.6199], ["Zn", 0.4419, 0.0067, 0.8712], ["Zn", 0.9011, 0.4031, 0.5551], ["O", 0.55, 0.4051, 0.511], ["O", 0.6853, 0.3054, 0.651], ["O", 0.4124, 0.9553, 0.8217], ["O", 0.9321, 0.95, 0.8197], ["O", 0.7523, 0.4763, 0.9284], ["O", 0.0867, 0.7223, 0.9619], ["Zn", 0.6809, 0.7991, 0.7588], ["Zn", 0.3481, 0.1078, 0.9333], ["O", 0.4409, 0.8478, 0.9826], ["Zn", 0.2714, 0.4355, 0.5088], ["O", 0.144, 0.8828, 0.8287], ["O", 0.0137, 0.2976, 0.5702], ["O", 0.9765, 0.5592, 0.918], ["O", 0.11, 0.437, 0.7281], ["O", 0.3611, 0.5416, 0.5065], ["Zn", 0.8105, 0.1327, 0.9246], ["O", 0.6358, 0.1882, 0.5773], ["Zn", 0.3038, 0.2158, 0.6356], ["O", 0.0416, 0.0484, 0.9741], ["Zn", 0.5329, 0.9505, 0.9648], ["O", 0.1303, 0.6646, 0.7243], ["Zn", 0.6442, 0.4352, 0.5511], ["O", 0.1633, 0.627, 0.8715], ["O", 0.9971, 0.7372, 0.5662], ["O", 0.9117, 0.9325, 0.522], ["O", 0.0273, 0.2548, 0.9473], ["Zn", 0.7896, 0.8182, 0.6132], ["O", 0.4872, 0.7321, 0.563], ["Zn", 0.6229, 0.1987, 0.6732], ["Zn", 0.8522, 0.2365, 0.7919], ["O", 0.3437, 0.2975, 0.4979], ["Zn", 0.3767, 0.0342, 0.5872], ["O", 0.4877, 0.8785, 0.6516], ["Ta", 0.0958, 0.1651, 0.7904], ["Zn", 0.5102, 0.5164, 0.9524], ["Zn", 0.2101, 0.9785, 0.7208], ["O", 0.5849, 0.6843, 0.6347], ["Zn", 0.5804, 0.1433, 0.9254], ["O", 0.4541, 0.212, 0.9437], ["Zn", 0.4092, 0.345, 0.9228], ["O", 0.3581, 0.5597, 0.5922], ["O", 0.0964, 0.0496, 0.6923], ["Zn", 0.1747, 0.3847, 0.6796], ["O", 0.1012, 0.9401, 0.5961], ["Zn", 0.0937, 0.8593, 0.9267], ["O", 0.3461, 0.7681, 0.7802], ["O", 0.2139, 0.9038, 0.9516], ["O", 0.5043, 0.4103, 0.8079], ["Zn", 0.8358, 0.9988, 0.7751], ["O", 0.2618, 0.0843, 0.6183], ["O", 0.6001, 0.6452, 0.4914], ["Zn", 0.399, 0.4568, 0.7724], ["O", 0.1991, 0.0877, 0.8168], ["O", 0.6438, 0.8419, 0.9507], ["O", 0.5532, 0.7068, 0.7906], ["O", 0.0889, 0.3334, 0.6391], ["Zn", 0.1536, 0.3765, 0.5856], ["Zn", 0.5182, 0.0255, 0.651], ["O", 0.8527, 0.1595, 0.6021], ["O", 0.8253, 0.7251, 0.7292], ["Zn", 0.993, 0.253, 0.8732], ["O", 0.5516, 0.394, 0.5946], ["Ta", 0.9272, 0.4587, 0.8277], ["O", 0.15, 0.859, 0.747], ["O", 0.2994, 0.0762, 0.7422], ["O", 0.0245, 0.7576, 0.8936], ["O", 0.4132, 0.3136, 0.7432], ["Ta", 0.0475, 0.8898, 0.7866], ["Zn", 0.5155, 0.4764, 0.8556], ["O", 0.7784, 0.0051, 0.9502], ["O", 0.5364, 0.0059, 0.5949], ["Zn", 0.8825, 0.6849, 0.7852], ["O", 0.5746, 0.1339, 0.7814], ["O", 0.8562, 0.3806, 0.7932], ["Zn", 0.4273, 0.3245, 0.6875], ["O", 0.2167, 0.1291, 0.9536], ["O", 0.8724, 0.1297, 0.7526], ["O", 0.7832, 0.7399, 0.5184], ["O", 0.8716, 0.3658, 0.6162], ["Zn", 0.4864, 0.2713, 0.7908], ["Ta", 0.0349, 0.5566, 0.7224], ["Zn", 0.9491, 0.0003, 0.8717], ["Zn", 0.5134, 0.645, 0.7428], ["O", 0.5944, 0.61, 0.8721], ["O", 0.2373, 0.5096, 0.6605], ["O", 0.9371, 0.1298, 0.8995], ["O", 0.7195, 0.0245, 0.5388], ["O", 0.4344, 0.1571, 0.5622], ["O", 0.3824, 0.1919, 0.8169], ["Ta", 0.4631, 0.8276, 0.7994], ["O", 0.0389, 0.1221, 0.6184], ["O", 0.0127, 0.7511, 0.7992], ["Zn", 0.9089, 0.0359, 0.6311], ["Ta", 0.5864, 0.0781, 0.5484], ["O", 0.0637, 0.4528, 0.8198], ["Zn", 0.6516, 0.6871, 0.8333], ["O", 0.7228, 0.5259, 0.6652], ["Ta", 0.9777, 0.2533, 0.6236], ["O", 0.3375, 0.6896, 0.648], ["O", 0.2279, 0.8876, 0.6733], ["O", 0.4765, 0.661, 0.9363], ["O", 0.7461, 0.836, 0.6664], ["O", 0.5657, 0.1501, 0.4989], ["O", 0.6309, 0.5922, 0.9729], ["Ta", 0.0064, 0.8765, 0.5605], ["O", 0.1138, 0.6894, 0.643], ["O", 0.1433, 0.3763, 0.5192], ["Zn", 0.8529, 0.0829, 0.5535], ["Zn", 0.9681, 0.6862, 0.637], ["Zn", 0.6118, 0.0132, 0.7406], ["Zn", 0.8034, 0.8703, 0.8364], ["O", 0.1116, 0.1843, 0.4716], ["O", 0.6209, 0.7118, 0.7176], ["Zn", 0.3124, 0.2345, 0.5479], ["Zn", 0.4063, 0.4274, 0.6045], ["O", 0.193, 0.2761, 0.8034], ["O", 0.8895, 0.9234, 0.5963], ["O", 0.5702, 0.0934, 0.8713], ["Zn", 0.1174, 0.7915, 0.6862], ["O", 0.4608, 0.4477, 0.6607], ["O", 0.8767, 0.822, 0.9705], ["Zn", 0.7478, 0.2707, 0.5995], ["Zn", 0.8983, 0.4314, 0.9264], ["O", 0.9188, 0.3801, 0.874], ["O", 0.7683, 0.3412, 0.5423], ["Zn", 0.63, 0.6914, 0.5441], ["Ta", 0.0604, 0.2461, 0.5161], ["O", 0.2703, 0.5004, 0.7934], ["Zn", 0.0861, 0.6194, 0.5496], ["O", 0.1877, 0.536, 0.9482]]}, "definitions": "The barrier for holes is the channel's valence edge less the insulator's, and that for electrons is the insulator's conduction edge less the channel's. By our own rule, the glass's valence edge passes over one filled level for every 20 anions, which in oxides usually puts it 0.2 to 0.7 eV under the highest, and with nitrogen can put it further. Its conduction edge passes over up to as many empty levels that are spread over fewer than ten atoms.", "notes_on_the_results": {"caveats": ["The channel has next to no gap in this calculation, and any that the real one has would lower the barrier for electrons."]}, "run_times": ["r²SCAN and HSE06 on the channel's crystal in our DFT code (8 atoms): 59 s on 16 vCPUs (AMD EPYC).", "melt, quench and vibrations of the glass with PET-MAD, 6 runs (115 atoms): 2,824 to 3,117 s each on 4 vCPUs (AMD EPYC).", "r²SCAN relaxation of the glass in our DFT code, 6 runs (115 atoms): 147 to 1,244 s each on 16 vCPUs (AMD EPYC, Intel Xeon).", "levels of the glass in our DFT code, once with HSE06 and twice with dielectric-dependent PBE0, 6 runs (115 atoms): 307 to 850 s each on 16 vCPUs (AMD EPYC, Intel Xeon).", "melt and quench of the insulator on the channel with PET-MAD, 10 runs (307 atoms): 701 to 1,965 s each on 16 vCPUs (AMD EPYC, Intel Xeon).", "r²SCAN relaxation of the stack in our DFT code, 10 runs (307 atoms): 619 to 1,756 s each on 16 vCPUs (AMD EPYC, Intel Xeon)."]}